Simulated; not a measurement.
{"formula": "Rb3AuSi4", "space_group": "Pmmn", "property": "lattice thermal conductivity", "of": {"temperature_K": 600}, "method": {"name": "the phonons' Boltzmann equation with three-phonon, four-phonon and isotope scattering, and wave-like tunnelling between branches, on forces from r²SCAN", "program": "The DFT code, phono3py 4.13 and FourPhonon 1.3, with our own scripts for the force constants", "known_error": "In our tests near 300 K, some in PBEsol, crystals that were too anharmonic for this method or had imaginary modes came out at 0.3 to 4 times the measured value."}, "notes": ["The crystal is taken as perfectly ordered, and any mixing of its elements on one kind of site, as in a solid solution, would usually lower the conductivity, and greatly if their masses differ widely.", "An element's sites are numbered in the order in which the structure lists them.", "Wavevectors q are in the reciprocal axes of the conventional cell.", "The values leave out spin–orbit coupling.", "The remaining notes are on the crystal's structure and ground state.", "In an intermetallic compound, boride, carbide or silicide of a transition metal, the gap in r²SCAN can be too wide as well as too narrow."], "caution": "Some of these results are doubtful; see the notes after them.", "values": {"conductivity_W_per_m_K": null}, "structure": {"origin_choice": 2, "cell": {"a": 6.947, "b": 12.429, "c": 5.93}, "sites": [["Rb", "2a", 0.25, 0.25, 0.0691], ["Rb", "4e", 0.25, 0.0189, 0.6602], ["Au", "2b", 0.25, 0.75, 0.8066], ["Si", "4e", 0.25, 0.6468, 0.1723], ["Si", "4f", 0.5671, 0.25, 0.5623]], "relaxed_in": "r²SCAN", "starting_structure": "a calculated one, made by putting other elements into a structure from the Materials Project or the Crystallography Open Database and relaxing it with the learned potential PET-OMat"}, "ground_state": {"method": "r²SCAN", "program": "dft", "energy_above_hull_meV_per_atom": 0, "magnetic_order": "none"}, "notes_on_the_results": {"notes": ["The conductivity isn't settled, since in displacements as large as thermal motion's at 600 K the cubic forces are 31.5% of the harmonic ones, and we trust force constants of the lattice at rest only up to 30%. The fitted force constants give no imaginary phonon.", "Its phonons' widths are on average 11.5% of their frequencies, where we trust this perturbation theory only up to 8%. Without four-phonon scattering, whose calculated rates are unsure once they are so high, the mean width would be 5.8%. The solution itself came to 0.35 W/(m K), as a mean over directions. That and the figures below may be far off, and count as no values. In our tests, crystals that were too anharmonic mostly came out at 0.4 to 0.9 times their measured conductivities, but CuI at 4 times. The force constants were fitted to the forces in 86 randomly displaced supercells, with Born charges found by perturbation theory with r²SCAN.", "By direction, the solution came to 0.31 W/(m K) along a, 0.27 along b and 0.47 along c.", "The heat capacity is 1.27 MJ/(m³ K). In displacements as large as classical thermal motion's, the cubic forces are 31% of the harmonic ones. The strongest bonds set that figure, which says little of a loosely held atom. Over all the modes, most of which carry little heat, the phonons' widths are on average 11.5% of their frequencies, and would be 5.8% without four-phonon scattering. Four-phonon collisions make 25% of the scattering of those that carry the heat.", "Half of the heat is carried by phonons below 26 cm⁻¹, and nine tenths below 70, in a spectrum that reaches 468 and whose widest gap runs from 373 to 462. Half is carried by free paths of over 5.8 nm, in modes that hold 0.71% of the heat capacity. Half is carried by phonons that are faster than 1.5 km/s, and half by those that live longer than 3.3 ps. These medians follow whichever modes still carry the heat, so more scattering can raise them.", "By frequency, in steps of 20 cm⁻¹ from zero, the shares of the heat are 34, 38, 15, 3, 3 and 1%, with 4% above 120. By branch, counted from the lowest at each wavevector, the first 6 carry 16, 20, 22, 8, 7 and 3%, and the other 42 together 24%.", "These are the 8 modes with the largest shares of the heat on this mesh of 495 wavevectors, each with its number of equivalent wavevectors, its frequency, speed and lifetime, and their joint share: branch 3 at q = (0, 0, 1/11), ×2, 25 cm⁻¹, 4.7 km/s, 11 ps, 5.8%; branch 3 at q = (1/9, 0, 1/11), ×4, 27 cm⁻¹, 4.2 km/s, 4.0 ps, 3.1%; branch 3 at q = (0, 1/5, 0), ×2, 15 cm⁻¹, 2.5 km/s, 17 ps, 2.9%; branch 2 at q = (0, 1/5, 0), ×2, 8 cm⁻¹, 1.5 km/s, 41 ps, 2.5%; branch 2 at q = (1/9, 1/5, 1/11), ×8, 20 cm⁻¹, 2.1 km/s, 6.4 ps, 2.1%; branch 3 at q = (1/9, 0, 0), ×2, 16 cm⁻¹, 2.9 km/s, 9.2 ps, 2.0%; branch 3 at q = (1/9, 1/5, 0), ×4, 21 cm⁻¹, 2.6 km/s, 6.5 ps, 2.0%; branch 4 at q = (0, 1/5, 1/11), ×4, 26 cm⁻¹, 3.2 km/s, 4.5 ps, 2.0%. The modes nearest Γ also stand for the longer waves that the mesh misses, so their shares, and those of the lowest frequencies, depend on the mesh. The four-phonon rates are sampled at random, so the lifetime and share of a mode that is scattered mostly that way can be far off.", "It would be 35% higher without four-phonon scattering, the same with one isotope of each element, and the same by relaxation times, which treat every collision as resisting the flow. Tunnelling between modes gives 31% of it, or 0.11 W/(m K), which is left out of the shares of the heat above. Our own correction for the longest sound waves, which phono3py's mesh samples poorly, gives 11% of the conductivity. In grains of 100 nm, whose walls scatter every phonon, it is 0.32 W/(m K), or 91% as much. That includes 0.11 W/(m K) of tunnelling, which was calculated again with the walls' scattering added to the modes' widths. Of the heat in those grains, tunnelling aside, half is carried below 29 cm⁻¹ and nine tenths below 83, and the lowest three branches carry 52%. With tunnelling, the conductivity within such a grain is 0.29 W/(m K) along a, 0.24 along b and 0.43 along c. Tunnelling isn't calculated again for the mean values without four-phonon scattering and with one isotope of each element, but is held at 0.11 W/(m K).", "By the fitted force constants, the lowest optical mode at Γ is 26 cm⁻¹, moving the atoms mostly along a, with 60% of its kinetic energy on Au, 25% on Rb (24% on Rb1) and 15% on Si; and the lowest mode of the waves that double the cell, at q = (0, 0, 1/2), is 17 cm⁻¹, with 97% of its kinetic energy on Rb (72% on Rb1 and 25% on Rb2). Under 40 cm⁻¹ the fit can be off by tens of cm⁻¹, and can hide a weak instability. A mode can be low because its atoms are heavy, so these shares needn't show which atom is held most loosely.", "At 600 K its phonons are strongly damped. Heat then also shifts their frequencies, which is left out, and can change the value by a third or more.", "A separate calculation of its harmonic spectrum, by frozen waves, found no imaginary mode at its own wavevectors."]}, "run_times": {"this_property": ["Drawing of randomly displaced supercells: 2 s on 4 vCPUs (AMD EPYC).", "r²SCAN single point, 90 runs: from 8 s (64 atoms, 3 k-points) to 1.7 min (80 atoms, 8 k-points) on 16 vCPUs, summing to 24 min.", "r²SCAN DFPT permittivity and Born charges with their ground state (16 atoms, 48 k-points, 168-point k-mesh for the density and further k-points of its own for the field's response): 1.8 min on 16 vCPUs (AMD EPYC).", "phono3py and FourPhonon, phonon Boltzmann transport with three-phonon scattering and randomly sampled four-phonon processes, after a fit of force constants to given forces (16 atoms, 495 three-phonon q-points): 2.9 min on 16 vCPUs (AMD EPYC).", "Together these used 7.6 vCPU-hours."]}}